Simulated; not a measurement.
{"formula": "Ca2AgSbS4", "space_group": "Fmm2", "property": "band gap", "method": {"name": "HSE06, without phonons or spin–orbit coupling, but for the values that name the coupling", "program": "dft", "known_error": "In our tests on 80 compounds of Cu or Ag, HSE06 missed the measured gap by 0.35 eV on average, and was usually too narrow."}, "notes": ["The change that spin–orbit coupling makes to the gap is from HSE06 made self-consistent with it.", "Coordinates of k are in the reciprocal axes of the conventional cell."], "values": {"band_gap_eV": 1.49, "gap_type": "direct", "valence_top_at": "zone-boundary point k = (0, 0, 1)", "conduction_bottom_at": "zone-boundary point k = (0, 0, 1)", "least_direct_gap_eV": 1.49, "band_gap_with_spin_orbit_eV": 1.36, "gap_type_with_spin_orbit": "indirect, but nearly direct", "least_direct_gap_with_spin_orbit_eV": 1.37}, "structure": {"cell": {"a": 7.994, "b": 11.362, "c": 8.059}, "sites": [["Ag", "4a", 0, 0, 0], ["Ca", "8b", 0.25, 0.25, 0.2162], ["Sb", "4a", 0, 0, 0.4883], ["S", "8c", 0, 0.2444, 0.4684], ["S", "8d", 0.2283, 0, 0.6943]], "relaxed_in": "r²SCAN", "starting_structure": "a calculated one from the Alexandria database"}, "ground_state": {"method": "r²SCAN", "program": "dft", "energy_above_hull_meV_per_atom": 13, "band_gap_eV": 1.16, "band_gap_with_spin_orbit_eV": 1.02, "magnetic_order": "none"}, "run_times": {"this_property": ["HSE06 single point with band energies, 2 runs (8 atoms): 28 s (75 k-points, bands at 6 k-points) and 69 s (3×3×3 k-mesh, bands at 3 k-points) on 16 vCPUs.", "HSE06+SOC single point with band energies (8 atoms, 3×3×3 k-mesh, bands at 3 k-points): 4.3 min on 16 vCPUs (Intel Xeon).", "Together these used 95 vCPU-minutes."]}}